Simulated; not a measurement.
{"formula": "Y2Cu6Ga", "space_group": "P-3m1", "property": "orbital make-up of the electronic states", "method": {"name": "r²SCAN, with Löwdin's projections of the states", "program": "our DFT code", "known_error": "In our tests on 61 crystals, our DFT code and VASP agreed within 0.05 eV on a centre and 1 point on a share nine times in ten, but another choice of orbitals often changes a share by 10 to 60% of itself, and typically moves a centre by 0.1 eV, or by 0.3 for an early metal's d and 0.7 for a metal's p."}, "notes": ["Our DFT code projects the states on free atoms' orbitals, made orthogonal by Löwdin's method, and our own script averages over energy, so counts and shares are approximate.", "A shell's centre is the mean energy of the middle 80% of its filled states, over all its element's atoms, and its marks are the means around their 10% and 90% points. Its count includes its share of the bonds, so a formally empty shell has one too.", "Energies are from the Fermi level, and states are counted down to −12 eV, or −17 for Y 4d, Ga 4s and Ga 4p. A shell may have gaps between its marks, so its centre is a mean and needn't be a level. Weight in a distant band can pull a mark far out, and the centre too.", "Densities of states are of both spins, and are converged to about 5%, except beside narrow peaks and in dips. Those at the Fermi level are averaged over about 0.1 eV, so beside a steep edge they take in its tail.", "The rest of the states lies in shells that aren't named, such as most elements' outer s, or in no orbital, as between the atoms. Most metals' empty p shells aren't projected on, so their neighbours' counts and shares take in part of that weight.", "The d shell of Y is wide enough to take in part of the neighbours' states, so its weight in the filled states and at the Fermi level can be too high."], "values": {"filled_shells": {"Y 4d": {"electrons_per_atom": 2.3, "centre_eV": -2.5, "lower_mark_eV": -5.5, "upper_mark_eV": -0.3}, "Cu 3d": {"electrons_per_atom": 9.7, "centre_eV": -3.16, "lower_mark_eV": -4.2, "upper_mark_eV": -2.2}, "Ga 4s": {"electrons_per_atom": 1.2, "centre_eV": -6.86, "lower_mark_eV": -8.4, "upper_mark_eV": -2.1}, "Ga 4p": {"electrons_per_atom": 2.9, "centre_eV": -2.75, "lower_mark_eV": -5.6, "upper_mark_eV": -0.6}}, "states_at_the_fermi_level_per_eV_per_atom": 0.42, "mean_states_per_eV_per_atom_in_ranges_from_the_fermi_level": {"−1.5 to 0 eV": 0.47, "−0.3 to 0 eV": 0.46, "0 to 0.3 eV": 0.36, "0 to 1.5 eV": 0.5}, "shares_at_the_fermi_level_percent": {"Y 4d": 40, "Cu 3d": 15, "Ga 4p": 11, "Ga 4s": 1, "the rest": 32}, "states_at_the_fermi_level_per_eV_per_atom_of_its_element": {"Y 4d": 0.76, "Cu 3d": 0.097, "Ga 4s": 0.038, "Ga 4p": 0.43}}, "structure": {"cell": {"a": 5.387, "c": 5.653}, "sites": [["Y", "2d", "1/3", "2/3", 0.1572], ["Cu", "6i", 0.1788, 0.8212, 0.6586], ["Ga", "1a", 0, 0, 0]], "relaxed_in": "r²SCAN", "starting_structure": "a calculated one from the Alexandria database"}, "ground_state": {"method": "r²SCAN", "program": "our DFT code", "energy_above_hull_meV_per_atom": 70, "magnetic_order": "none"}, "notes_on_the_results": {"notes": ["Within 1.5 eV of the Fermi level the density of states, per eV and atom and averaged over about 0.1 eV, is highest (0.68) at +1.20 eV. Within 1.5 eV of the Fermi level it is lowest (0.27) at −0.65 eV."]}, "run_times": {"this_property": ["Our DFT code, r²SCAN single point with density of states (9 atoms, 448 k-points, 2,352-point k-mesh for the density of states): 14 s on 16 vCPUs (AMD EPYC)."]}}